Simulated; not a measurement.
{"formula": "Ba4NiTc2O12", "space_group": "R-3m", "property": "magnetic ground state among collinear orders", "method": {"name": "r²SCAN+U (U = 2.4 eV on Ni)", "program": "dft", "known_error": "On oxides and halides with a U in our tests, it told rightly whether a magnet has a net moment or is an antiferromagnet in 158 of 184, missed measured ordered moments by 0.3 μB on average, and gave an order to 10 of 11 that really have none. Its competing phases and elements may have used any of our builds. Put on one zero, their energies agreed within 0.13 meV per atom in nine of ten, but about one magnetic run in fifty ended in another state."}, "notes": ["The moments are spins alone, and a site's is that within a sphere whose radius is about 0.4 of its atom's shortest bond.", "A label such as O2 counts that element's sites, in the structure's order.", "In our tests on oxides of divalent Mn or Ni, the gap in r²SCAN with a U was mostly too narrow, by up to 1.8 eV."], "caution": "Some of these results are doubtful; see the notes after them.", "structure": {"cell": {"a": 5.685, "c": 27.618}, "sites": [["Ba", "6c", 0, 0, 0.1291], ["Ba", "6c", 0, 0, 0.2925], ["Ni", "3a", 0, 0, 0], ["Tc", "6c", 0, 0, 0.4196], ["O", "18h", 0.1562, 0.8438, 0.4545], ["O", "18h", 0.1585, 0.8415, 0.623]], "relaxed_in": "r²SCAN+U (U = 2.4 eV on Ni)", "starting_structure": "a guess, made by putting other elements into another crystal's structure, and relaxing or resizing it with learned potentials"}, "values": {"magnetic_order": "ferromagnetic", "kind_of_order_is_decided_in_this_method": false, "net_moment_μB_per_formula_unit": 2.0, "magnetisation_T": 0.09, "site_moments_μB": {"Ni": 1.72, "O2": 0.03}, "list_of_orders": [{"order": "spins opposed in none of the Ni–Ni pairs at 5.69 Å and all at 9.77 Å", "energy_meV_per_magnetic_atom": -0.1}, {"order": "spins opposed in 2/3 of the Ni–Ni pairs at 5.69 Å and 1/3 at 9.77 Å", "energy_meV_per_magnetic_atom": 0.0}, {"order": "spins opposed in 2/3 of the Ni–Ni pairs at 5.69 Å and 2/3 at 9.77 Å", "energy_meV_per_magnetic_atom": 0.0}, {"order": "parallel spins", "energy_meV_per_magnetic_atom": 0}]}, "ground_state": {"method": "r²SCAN+U", "program": "dft", "energy_above_hull_meV_per_atom": 0}, "notes_on_the_results": {"notes": ["By their coarse meshes of k-points, the list's energies can be several meV off.", "The lowest orders that were compared lie within 1 meV per magnetic atom of each other, so in this method the crystal would order only below about 10 K, if at all, unless other pairs of spins couple more strongly.", "The magnetic order is undecided, since the lowest states are too close to rank with confidence. One of them has opposed spins and no net moment, and the values are for another.", "No state is clearly lower than this one, of those found from five collinear starts. The list's distances and energies, per Ni, are from rougher runs with fewer k-points, on the structure relaxed from parallel spins. With the full k-points, and relaxed only where that promised a gain, the best other state (spins opposed in 2/3 of the pairs at 5.69 Å and 1/3 at 9.77 Å) lies 0.1 meV per Ni lower. That is so slight that parallel spins are shown by convention. The list leaves out the state without moments, which lies at +2519."]}}